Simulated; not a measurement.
{"formula": "Y2MgS4", "space_group": "Fd-3m", "property": "point defect", "of": {"defect": "Al on Mg's site"}, "method": {"name": "HSE06 supercell at one k-point, with the atoms held where r²SCAN left them after a search in PBEsol, and corrected for its size", "program": "VASP 6.6.1, with our DFT code for the band gap and the permittivities, and pydefect 0.10.1 for the correction"}, "notes": ["Charges from +1 to −1 were calculated, in a supercell of 56 atoms whose images lie 11.1 Å apart. There, at one mean-value k-point, away from Γ, VASP relaxed ten defect structures with PBEsol, and then, with r²SCAN, the best at each charge that the defect held. A relaxation stops, often at its first step in the second functional, once it is predicted to gain under 4 meV more in the first or 8 meV in the second, and that gain is counted. One that runs out of steps may have up to 50 meV left. The size correction (after Kumagai and Oba) uses a static permittivity of 11.8.", "Only the nearest neighbours are listed, so longer bonds may be left out.", "The remaining notes are on the crystal's structure and ground state.", "The gap in r²SCAN is typically 20 to 30% too narrow, by our tests."], "caution": "Some of these results are doubtful; see the notes after them.", "structure": {"origin_choice": 2, "cell": {"a": 11.141}, "sites": [["Y", "16c", 0, 0, 0], ["Mg", "8b", 0.375, 0.375, 0.375], ["S", "32e", 0.2456, 0.2456, 0.2456]], "relaxed_in": "r²SCAN", "starting_structure": "a calculated one from the Materials Project"}, "values": {"host_band_gap_eV": 2.78, "stable_charges": [1, 0], "further_charges_may_be_stable": true, "transition_levels": [{"charges": "+1/0", "above_valence_band_eV": 2.74, "below_conduction_band_eV": 0.04, "kind": "shallow donor"}]}, "ground_state": {"method": "r²SCAN", "program": "our DFT code", "energy_above_hull_meV_per_atom": 11, "magnetic_order": "none"}, "notes_on_the_results": {"notes": ["VASP then ran HSE06 on three of the defect's structures and on the perfect cell, with the atoms held. Those are the states that were stable in r²SCAN or might become so, and the hybrid hasn't tested any other charge. The valence-band top is the perfect cell's highest level, moved by r²SCAN's step from its k-point to the true top, and the gap of 2.8 eV is HSE06's by our DFT code.", "As the Fermi level rises through the gap, the defect's charge goes from +1 to 0. (+1/0) is shallow: no deeper state of its electron was found, and a hydrogen-like model with a calculated band mass of 0.46 free-electron masses binds it by roughly 0.045 eV. No negative state was found to be stable in the gap (though the crossing (+1/−1) lies only 0.14 eV inside the conduction band).", "Counting from the valence-band top, the study from r²SCAN's energies, in the same gap, has (+1/0) shallow, about 0.045 eV from the conduction-band bottom by a hydrogen-like model.", "At a charge of +1, it has 4 S at 2.32 Å, where Mg had 4 S at 2.50 Å.", "At a charge of −1 the extra electrons spread widely from each of the search's usual starting structures that settled in PBEsol, whose conduction band lies too low. So three distorted starting structures were relaxed again at a k-point where that band lies 0.67 eV higher. None gave a settled structure with those electrons localised in the gap. A DX centre isn't ruled out.", "A shallow level's depth isn't the hybrid's own, since the model takes its mass and permittivity from the study in r²SCAN. HSE06 often makes so wide a gap too narrow, by a few tenths of an eV or, in the widest, by over 2 eV, so levels may lie further from one edge or both than is given, and one just inside the true gap may be missed."], "on_the_method": {"known_error": "Twenty donors' levels were 0.13 eV from measured ones on average, but the eight deeper than 0.1 eV were 0.3 off and the worst 1.2."}}, "run_times": {"this_property": ["Our DFT code, r²SCAN single point (14 atoms, 3×3×3 k-mesh): 5 s on 4 vCPUs (Intel Xeon).", "Our DFT code, HSE06 single point (14 atoms, 3×3×3 k-mesh): 12 s on 16 vCPUs (AMD EPYC).", "Our DFT code, r²SCAN single point with band energies (14 atoms, 4×4×4 k-mesh, bands at 4 k-points): 7 s on 4 vCPUs (Intel Xeon).", "Our DFT code, r²SCAN DFPT Γ-point phonons, permittivity and Born charges with their ground state (14 atoms, 4×4×4 k-mesh, further k-points of its own for the field's response): 35 s on 16 vCPUs (AMD EPYC).", "pydefect, finite-size charge corrections, 12 runs: 2 to 4 s each on 4 vCPUs (AMD EPYC), summing to 33 s.", "Its runs, timed or not, include those on the perfect crystal, and the semilocal search for the defect's structures."]}}